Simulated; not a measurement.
{"formula": "Rb2LiRh3F12", "space_group": "R-3m", "property": "spin–orbit splittings at the band edges", "method": {"name": "r²SCAN with spin–orbit coupling", "program": "dft", "known_error": "In our tests on 11 semiconductors with no atom heavier than tellurium, r²SCAN's split-off energies were typically 5% under the measured ones (in Carrier and Wei, arXiv:cond-mat/0403409), while its gaps are usually too narrow, and its spin splittings have had only one test against measurement (Sakano et al., arXiv:1205.3005)."}, "notes": ["The bands, and so the gap, were made self-consistent with spin–orbit coupling, with no atom moved.", "The crystal has an inversion, which with time reversal keeps every level twofold, so no band's spins are split.", "Coordinates of k are in the reciprocal axes of the conventional cell.", "The remaining notes are on the crystal's structure and ground state.", "In our tests on compounds of Rh, Ir, Pd, Pt or Au with oxygen or a halogen, the gap in r²SCAN was typically 30 to 50% narrower than HSE06's, which may itself be too wide."], "structure": {"cell": {"a": 7.197, "c": 18.016}, "sites": [["Rb", "6c", 0, 0, 0.3606], ["Li", "3a", 0, 0, 0], ["Rh", "9d", 0.5, 0, 0.5], ["F", "18h", 0.1352, 0.8648, 0.9398], ["F", "18h", 0.1377, 0.8623, 0.1937]], "relaxed_in": "r²SCAN", "starting_structure": "a calculated one from the Alexandria database"}, "values": {"r²SCAN_gap_without_the_coupling_eV": 1.72, "r²SCAN_gap_with_the_coupling_eV": 1.61, "valence_top_at": "zone-boundary point k = (0, 0, 1.5)", "conduction_bottom_at": "zone-boundary point k = (0, 0, 1.5)", "valence_spin_splitting_meV": 0, "valence_spin_splitting_coefficient_α_eV_Å": 0, "conduction_spin_splitting_meV": 0, "conduction_spin_splitting_coefficient_α_eV_Å": 0}, "ground_state": {"method": "r²SCAN", "program": "dft", "energy_above_hull_meV_per_atom": 17, "magnetic_order": "none"}, "notes_on_the_results": {"notes": ["Without the coupling, neither edge is a threefold level that lies clear of the other bands, so no split-off energy is given."]}, "run_times": {"this_property": ["r²SCAN+SOC single point with band energies (18 atoms, 50 k-points, with a search for the band edges over many further k-points): 40 s on 16 vCPUs (Intel Xeon)."]}}